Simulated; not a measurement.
{"formula": "Rb2Zn3(SeO3)4", "space_group": "P2_1/c", "property": "relaxed structure and ground state", "method": {"name": "PBE", "program": "dft", "in_general": "The crystal is relaxed with density functional theory in a plane-wave PAW code, using PBE, a GGA functional, with spin. DFT starts from a learned potential's guess (PET-MAD or PET-OMat) where that lies near the starting structure, and from the starting structure too where the guess goes far. A few collinear magnetic orders are tried wherever a moment survives, and the relaxation keeps the starting symmetry unless such an order lowers it. All this is at 0 K, for perfectly ordered crystals, without zero-point energy, spin–orbit coupling, a Hubbard U or long-range dispersion forces."}, "structure": {"cell": {"a": 14.343, "b": 7.34, "c": 15.189, "beta": 94.86}, "sites": [["Rb", "4e", 0.0036, 0.1177, 0.3364], ["Rb", "4e", 0.4955, 0.6599, 0.1685], ["Zn", "4e", 0.1037, 0.1603, 0.0742], ["Zn", "4e", 0.2577, 0.1033, 0.7735], ["Zn", "4e", 0.3879, 0.1221, 0.0802], ["Se", "4e", 0.1182, 0.6021, 0.4048], ["Se", "4e", 0.246, 0.5407, 0.7242], ["Se", "4e", 0.2558, 0.0127, 0.5603], ["Se", "4e", 0.3822, 0.6602, 0.4074], ["O", "4e", 0.0163, 0.7191, 0.3736], ["O", "4e", 0.0769, 0.0965, 0.9472], ["O", "4e", 0.1439, 0.0828, 0.5761], ["O", "4e", 0.146, 0.5377, 0.3012], ["O", "4e", 0.176, 0.5461, 0.6262], ["O", "4e", 0.206, 0.1491, 0.2764], ["O", "4e", 0.3068, 0.2005, 0.517], ["O", "4e", 0.3084, 0.5008, 0.1669], ["O", "4e", 0.3554, 0.0265, 0.197], ["O", "4e", 0.3706, 0.0509, 0.8572], ["O", "4e", 0.4043, 0.611, 0.5177], ["O", "4e", 0.4892, 0.7374, 0.3785]], "relaxed_in": "PBE", "starting_structure": "a measured one from the Crystallography Open Database", "before_relaxation": {"space_group": "P2_1/c", "cell": {"a": 14.063, "b": 7.103, "c": 14.608, "beta": 94.31}, "sites": [["Rb", "4e", 0.0001, 0.1315, 0.339], ["Rb", "4e", 0.4964, 0.6597, 0.1673], ["Zn", "4e", 0.1052, 0.1591, 0.0758], ["Zn", "4e", 0.2582, 0.101, 0.7702], ["Zn", "4e", 0.3867, 0.1257, 0.0782], ["Se", "4e", 0.1187, 0.6181, 0.4045], ["Se", "4e", 0.2446, 0.5437, 0.7274], ["Se", "4e", 0.2556, 0.0068, 0.552], ["Se", "4e", 0.383, 0.6713, 0.4061], ["O", "4e", 0.016, 0.7262, 0.3717], ["O", "4e", 0.0794, 0.0836, 0.9475], ["O", "4e", 0.145, 0.0764, 0.5702], ["O", "4e", 0.1504, 0.5539, 0.3008], ["O", "4e", 0.1774, 0.5582, 0.6274], ["O", "4e", 0.2006, 0.15, 0.2735], ["O", "4e", 0.3058, 0.1983, 0.5095], ["O", "4e", 0.308, 0.5044, 0.1594], ["O", "4e", 0.3518, 0.0324, 0.1998], ["O", "4e", 0.3717, 0.0399, 0.8534], ["O", "4e", 0.4045, 0.6162, 0.5178], ["O", "4e", 0.4908, 0.7456, 0.3788]]}}, "values": {"volume_Å3_per_atom": 18.97, "density_g_per_cm3": 3.65, "formation_energy_eV_per_atom": -1.225, "band_gap_eV": 4.12, "least_direct_gap_eV": 4.15, "magnetic_order": "none"}, "measured": ["The calculation began from the structure of COD 1560652 (Lü et al., Journal of Solid State Chemistry, 2016, doi:10.1016/j.jssc.2016.09.031)."], "notes_on_the_results": {"notes": ["Relaxed Rb₂Zn₃(SeO₃)₄: space group P2_1/c, 84 atoms in the primitive cell, 18.97 Å³ per atom, 3.65 g/cm³", "Neighbours: Rb1 and Rb2 have 7 O at 2.83 to 3.65 Å [1 more O at 3.76 to 3.83 Å]. Zn1, Zn2 and Zn3 have 4 O at 1.94 to 2.01 Å [ZnO₄ tetrahedron, angles 93 to 126°]. Se1, Se2, Se3 and Se4 have 3 O at 1.72 to 1.73 Å [SeO₃ trigonal pyramid]. O1 and O12 have 1 Se at 1.73 Å, 1 Zn at 2.00 to 2.01 Å (Se–O–Zn 121 to 124°) and 2 Rb at 2.98 to 3.26 Å. O2, O3, O4, O6, O8, O10 and O11 have 1 Se at 1.72 to 1.73 Å, 1 Zn at 1.97 to 2.01 Å (Se–O–Zn 120 to 129°) and 1 Rb at 2.83 to 3.12 Å. O5 has 1 Se at 1.72 Å, 1 Zn at 1.96 Å (Se–O–Zn 125°) and 1 Rb at 3.65 Å. O7 has 1 Se at 1.72 Å and 1 Zn at 1.94 Å (Se–O–Zn 127°). O9 has 1 Se at 1.73 Å, 1 Zn at 2.00 Å (Se–O–Zn 127°) and 2 Rb at 2.99 and 3.41 Å. The shortest Rb–Se distance is 3.89 Å, Rb–Zn 3.92 Å and Zn–Zn 3.99 Å.", "DFT ends in this structure both from the starting structure and from a learned potential's guess.", "Formation energy: −1.225 eV per atom, from bcc Rb (space group Im-3m), hcp Zn (space group P6_3/mmc), trigonal Se (space group P3_121) and O₂ molecules.", "Magnetism: no moments survive from a start with parallel spins.", "Band gap (PBE): 4.12 eV, indirect, from Γ to a point near k = (0.5, 0.33, 0). The least direct gap is 4.15 eV, at a point near k = (0.16, 0, −0.02). Here k is in the reciprocal axes of the conventional cell."]}, "run_times": {"this_calculation": ["The learned potential PET-MAD, first guess at the structure, which DFT may not use (84 atoms): 20 s on 4 vCPUs (Intel Xeon).", "PBE single point, 3 runs (84 atoms): from 40 s (8 k-points, spin-polarised) to 56 s (24 k-points) on 16 vCPUs (AMD EPYC), summing to 2.3 min.", "PBE relaxation, 2 runs (84 atoms): 36 s (4 k-points, 7 steps) and 73 s (8 k-points, 8 steps) on 16 vCPUs (Intel Xeon).", "PBE single point with band energies, 3 runs (84 atoms, 12 k-points): from 34 s (bands at 11 k-points) to 2.0 min (bands at 51 k-points) on 16 vCPUs, summing to 4.0 min.", "Together these used 2.2 vCPU-hours."]}}